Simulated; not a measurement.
{"formula": "HfTiAuIn", "space_group": "P4mm", "property": "Bader charges", "method": {"name": "r²SCAN, with Bader's analysis of the density", "program": "our DFT code", "known_error": "In our tests on over 100 crystals, our DFT code's and VASP's mean charges of an element differed by 0.01 e in the median, and by about 0.3 e at most, in perchlorates, where our DFT code's match a calculation with all the electrons."}, "notes": ["A Bader charge is not an oxidation state: in a salt it's usually smaller, and in an alloy it also counts how the atoms share the space.", "Our own script averages the atoms' charges, and gives any maximum of the density on a bond between two like atoms of a non-metal or metalloid to those atoms.", "Electrons between the atoms, as in an electride, count as an atom's unless the density has a maximum there.", "The values leave out spin–orbit coupling.", "The remaining notes are on the crystal's structure and ground state.", "r²SCAN can give a metal moments that are too large, or that the real one lacks, and can choose the wrong order."], "caution": "The crystal's structure or ground state is in some doubt; see the notes after the results.", "values": {"mean_charges_e": {"Hf": 1.09, "Ti": 1.19, "Au": -1.43, "In": -0.85}, "mean_basin_volumes_Å3": {"Hf": 16.4, "Ti": 12.3, "Au": 23.5, "In": 24.4}}, "structure": {"cell": {"a": 3.037, "c": 8.303}, "sites": [["Hf", "1a", 0, 0, 0], ["Ti", "1a", 0, 0, 0.4687], ["Au", "1b", 0.5, 0.5, 0.2442], ["In", "1b", 0.5, 0.5, 0.7258]], "relaxed_in": "r²SCAN", "starting_structure": "a calculated one from the Alexandria database"}, "ground_state": {"method": "r²SCAN", "program": "our DFT code", "energy_above_hull_meV_per_atom": 84, "magnetic_order": "ferromagnetic", "kind_of_order_is_decided_in_this_method": false}, "notes_on_the_results": {"notes": ["The remaining notes are on the crystal's structure and ground state.", "The magnetic order is undecided, since the lowest states are too close to rank with confidence."]}, "run_times": {"this_property": ["Our DFT code, r²SCAN single point with Bader charges (4 atoms, 3,072 k-points, spin-polarised): 3.5 min on 4 vCPUs (Intel Xeon)."]}}